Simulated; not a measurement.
{"material": "amorphous Ge₆₈Ti₃₂ oxide", "family": "optical oxide films and glasses", "design": {"base": "Ge", "second": "Ti", "second_percent": 32, "third": null, "third_percent": 0, "fourth": null, "fourth_percent": 0}, "nominal_atomic_percent": {"Ge": 22.67, "O": 66.67, "Ti": 10.67}, "method": "One cell of this glass, which learned potentials quenched from the melt and DFT then relaxed. One cell's values scatter about the glass's. Springs kept the hot anions from pairing. So fast a quench leaves more disorder than a real glass has, and the composition may really crystallise or unmix. VASP then calculated the cells in r²SCAN+rVV10 at one k-point, without spin. A cell counts as relaxed if no force is over 0.15 eV/Å. A learned potential proposes how the ions follow a strain or a field, and directions in which it slides are pinned. That can leave one cell's modulus a fifth too high. The moduli are Voigt's averages, an upper bound. Neighbours are counted within 1.32 times the cation's usual distance to its three nearest anions, and their means are over the cations. The mean bond length averages each kind of bond's median. The formation energy is from the elements' crystals and molecules, whose runs had their own cutoff and k-meshes, with no correction. The electrons' responses are plain r²SCAN's. The spectrum is of independent electrons on a finer mesh, with the empty bands raised by HSE06's shift. Tauc's line is fitted where α is 30,000 to 200,000 per cm, and no gap is given where it ends well below the cells' lowest transitions. The index is at 633 nm, from ε∞ in a finite field, with that spectrum's dispersion.", "check_against_measurements": {"summary": "Against measurements on dense films and bulk glasses of oxides and oxynitrides, this method's mean error, and its root-mean-square error in a change, were: density 1% low and 5% (45 cases); Young's modulus 18% low and 21% (29 cases); index 1% high and 3% (34 cases); dielectric constant κ 3% low and 37% (76 cases); Tauc gap 13% low and 23% (31 cases, and 1 with no value). Over amorphous materials of all sorts, they were 1% high and 2% for 50 bond lengths, and 1% high and 13% for 53 coordination numbers. No formation energy or thermal conductivity was compared.", "properties": {"density": {"bar": "met", "least_change_taken_as_resolved": "12%"}, "Young's modulus": {"bar": "missed, with an error in a change of 21% (23% among films), against a bar of 11% and 64% for predicting no change", "least_change_taken_as_resolved": "26%"}, "refractive index": {"bar": "missed, with an error in a change of 4.1% among films, against a bar of 3.5% and 19% for predicting no change", "least_change_taken_as_resolved": "7%"}, "dielectric constant κ": {"bar": "missed, with an error in a change of 37% (45% among films), against a bar of 15% and 90% for predicting no change", "least_change_taken_as_resolved": "57%"}, "Tauc gap": {"bar": "missed, with an error in a change of 23%, against a bar of 9% and 39% for predicting no change", "least_change_taken_as_resolved": "26%"}, "mean bond length": {"bar": "missed, with an error in a change of 2.7% among films, against a bar of 2% and 22% for predicting no change", "least_change_taken_as_resolved": "4%"}, "mean coordination number": {"bar": "missed, with an error in a change of 13% (15% among films), against a bar of 10% and 69% for predicting no change", "least_change_taken_as_resolved": "17%"}}}, "atoms_in_the_cell": {"Ge": 23, "O": 68, "Ti": 11}, "density_g_per_cm3": 3.83, "youngs_modulus_gpa": 64.55, "mean_coordination": 4.353, "mean_bond_length_angstrom": 1.796, "formation_energy_ev_per_atom": -2.19, "static_dielectric_constant": 9.462, "refractive_index": 1.857, "tauc_gap_ev": 4.684, "bulk_modulus_gpa": 47.77, "shear_modulus_gpa": 25.318, "electronic_dielectric_constant": 3.332, "hse06_gap_between_levels_at_gamma_ev": 4.505, "failures": [], "structure_from_the_learned_potential": {"cubic_cell_side_angstrom": 11.281, "positions_angstrom": {"Ge": [[5.066, 10.267, 5.165], [7.717, 2.898, 11.056], [10.676, 6.138, 0.772], [0.67, 0.119, 3.931], [5.958, 10.226, 9.986], [5.425, 4.421, 6.589], [1.485, 0.533, 0.845], [3.105, 1.183, 5.6], [8.604, 0.219, 9.741], [2.54, 1.537, 8.584], [5.412, 5.624, 3.751], [5.779, 7.484, 1.451], [7.872, 3.188, 5.369], [7.817, 5.245, 1.876], [4.027, 6.018, 10.643], [3.526, 6.424, 7.722], [10.488, 7.239, 8.88], [1.159, 3.232, 6.529], [6.457, 4.402, 9.005], [3.346, 3.827, 1.819], [2.489, 8.814, 6.192], [9.316, 1.525, 3.076], [6.199, 8.54, 7.514]], "O": [[2.925, 6.551, 9.386], [2.798, 9.475, 7.781], [8.409, 0.129, 2.57], [8.381, 2.818, 3.739], [10.515, 7.239, 10.666], [5.468, 5.558, 9.843], [9.64, 0.495, 8.384], [6.125, 3.36, 5.343], [4.371, 7.536, 0.311], [5.058, 7.184, 3.009], [5.133, 5.794, 5.422], [7.975, 4.084, 9.781], [9.282, 6.173, 1.835], [5.741, 3.202, 7.978], [0.194, 9.751, 3.718], [10.889, 4.531, 0.139], [3.317, 4.823, 0.365], [9.005, 10.076, 10.701], [0.474, 6.536, 7.969], [1.66, 3.779, 2.279], [8.293, 1.712, 6.226], [3.633, 9.214, 4.958], [3.545, 0.984, 7.263], [3.673, 1.683, 9.868], [4.382, 4.411, 3.063], [1.299, 2.095, 0.074], [0.607, 7.422, 4.359], [2.287, 8.847, 1.703], [3.823, 4.766, 7.356], [1.736, 0.087, 5.315], [4.302, 9.648, 9.983], [8.893, 8.82, 3.86], [1.53, 0.775, 2.583], [8.082, 3.636, 1.299], [3.021, 11.104, 0.418], [0.74, 8.99, 6.468], [5.771, 11.187, 0.205], [2.428, 2.77, 5.352], [6.714, 8.81, 9.182], [10.697, 9.012, 8.903], [1.78, 3.064, 8.175], [1.296, 0.272, 8.763], [8.977, 6.5, 8.464], [10.385, 2.213, 1.903], [8.774, 1.546, 10.886], [0.101, 10.962, 0.271], [6.589, 6.035, 0.893], [5.996, 2.655, 10.943], [11.107, 2.121, 6.586], [5.746, 10.076, 6.76], [9.819, 10.338, 5.985], [6.273, 9.959, 3.975], [4.744, 7.616, 7.525], [10.484, 1.019, 4.329], [0.663, 4.774, 5.912], [7.373, 7.799, 6.47], [4.501, 0.603, 4.748], [6.871, 8.822, 1.483], [9.966, 7.195, 6.033], [6.71, 5.438, 7.529], [1.526, 9.125, 10.267], [6.944, 0.161, 9.154], [0.802, 6.514, 1.701], [8.66, 4.636, 5.951], [3.928, 2.216, 1.483], [7.138, 5.312, 3.482], [10.691, 8.685, 1.442], [2.479, 7.009, 6.374]], "Ti": [[3.036, 9.27, 11.262], [10.3, 8.897, 5.073], [1.16, 9.789, 8.478], [0.37, 3.218, 1.132], [7.689, 9.753, 2.912], [9.81, 0.854, 6.615], [0.505, 6.557, 6.05], [0.837, 8.161, 2.526], [4.684, 1.4, 0.04], [8.365, 6.287, 6.772], [10.657, 9.381, 11.06]]}}, "structure_relaxed_by_dft": {"cubic_cell_side_angstrom": 11.251, "positions_angstrom": {"Ge": [[5.048, 10.232, 5.111], [7.721, 2.894, 11.042], [10.652, 6.136, 0.773], [0.678, 0.123, 3.938], [5.947, 10.192, 9.956], [5.392, 4.407, 6.587], [1.504, 0.545, 0.867], [3.106, 1.182, 5.6], [8.604, 0.204, 9.727], [2.551, 1.556, 8.601], [5.401, 5.634, 3.759], [5.77, 7.457, 1.437], [7.832, 3.169, 5.363], [7.811, 5.226, 1.903], [3.999, 5.988, 10.617], [3.49, 6.412, 7.702], [10.437, 7.238, 8.848], [1.16, 3.227, 6.522], [6.451, 4.421, 8.989], [3.332, 3.809, 1.836], [2.452, 8.805, 6.141], [9.292, 1.522, 3.056], [6.172, 8.511, 7.476]], "O": [[2.884, 6.537, 9.372], [2.764, 9.472, 7.736], [8.387, 0.137, 2.508], [8.34, 2.796, 3.732], [10.49, 7.235, 10.632], [5.457, 5.596, 9.805], [9.67, 0.439, 8.378], [6.082, 3.334, 5.336], [4.345, 7.506, 0.317], [5.061, 7.2, 3.012], [5.112, 5.796, 5.43], [7.967, 4.1, 9.778], [9.276, 6.167, 1.863], [5.715, 3.203, 7.992], [0.196, 9.724, 3.697], [10.833, 4.531, 0.113], [3.306, 4.762, 0.347], [8.982, 10.033, 10.707], [0.445, 6.518, 7.931], [1.64, 3.783, 2.28], [8.273, 1.704, 6.239], [3.61, 9.181, 4.904], [3.547, 1.0, 7.268], [3.699, 1.688, 9.877], [4.376, 4.418, 3.06], [1.32, 2.098, 0.068], [0.612, 7.383, 4.313], [2.308, 8.831, 1.713], [3.773, 4.748, 7.332], [1.731, 0.075, 5.339], [4.28, 9.625, 9.932], [8.85, 8.794, 3.796], [1.58, 0.771, 2.611], [8.099, 3.618, 1.322], [3.028, 11.065, 0.419], [0.701, 8.945, 6.417], [5.765, 11.113, 0.229], [2.424, 2.771, 5.334], [6.705, 8.775, 9.143], [10.658, 9.009, 8.872], [1.765, 3.076, 8.18], [1.312, 0.286, 8.806], [8.922, 6.518, 8.415], [10.39, 2.193, 1.898], [8.791, 1.552, 10.845], [0.108, 10.929, 0.329], [6.561, 5.98, 0.908], [5.998, 2.637, 10.972], [11.101, 2.082, 6.571], [5.718, 10.048, 6.715], [9.767, 10.306, 5.948], [6.245, 9.925, 3.903], [4.699, 7.616, 7.513], [10.445, 1.007, 4.323], [0.64, 4.757, 5.884], [7.334, 7.785, 6.399], [4.493, 0.611, 4.719], [6.881, 8.783, 1.409], [9.923, 7.168, 5.965], [6.692, 5.436, 7.502], [1.507, 9.104, 10.253], [6.945, 0.164, 9.129], [0.853, 6.491, 1.652], [8.644, 4.612, 5.929], [3.902, 2.187, 1.523], [7.136, 5.319, 3.514], [10.653, 8.621, 1.459], [2.451, 6.996, 6.346]], "Ti": [[3.034, 9.241, 11.23], [10.24, 8.879, 5.018], [1.147, 9.784, 8.471], [0.369, 3.226, 1.105], [7.662, 9.735, 2.837], [9.788, 0.837, 6.608], [0.487, 6.539, 6.016], [0.865, 8.122, 2.518], [4.689, 1.381, 0.088], [8.334, 6.278, 6.712], [10.643, 9.355, 11.062]]}}, "run_times": ["melt and quench on the learned potential PET-MAD-S 1.6 (with VASP's single points, to correct its pressure), 6 runs (99 to 102 atoms): 8,026 to 13,205 s each on 4 vCPUs (AMD EPYC, Intel Xeon).", "r²SCAN+rVV10 relaxation in VASP, 6 runs (99 to 102 atoms): 770 to 2,484 s each on 16 vCPUs (AMD EPYC, Intel Xeon).", "r²SCAN response to a field in VASP, 4 runs (99 to 102 atoms): 3,404 to 4,542 s each on 16 vCPUs (AMD EPYC, Intel Xeon).", "r²SCAN response to a field in VASP (again, by damped steps, as the Born charges had missed their sum rule), 2 runs (102 atoms): 3,865 to 5,118 s each on 16 vCPUs (AMD EPYC).", "r²SCAN+rVV10 force constants in VASP, 4 runs (99 to 102 atoms): 1,829 to 2,893 s each on 16 vCPUs (AMD EPYC).", "r²SCAN+rVV10 elastic constants in VASP, 6 runs (99 to 102 atoms): 1,971 to 3,104 s each on 16 vCPUs (AMD EPYC, Intel Xeon).", "HSE06 levels in VASP, 4 runs (99 to 102 atoms): 300 to 477 s each on 16 vCPUs (AMD EPYC, Intel Xeon).", "r²SCAN optical spectrum in VASP, 4 runs (99 to 102 atoms): 784 to 1,303 s each on 16 vCPUs (AMD EPYC, Intel Xeon)."]}